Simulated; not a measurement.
{"formula": "Ag4Au8Ga", "space_group": "Pmm2", "property": "electric field gradients and quadrupole couplings", "method": {"name": "r²SCAN", "program": "dft", "known_error": "These runs use's own PAW data, which differ from the ground state's."}, "notes": ["The gradients are for atoms at rest. Vzz is the tensor's principal value of largest size. A coupling is the size of eQVzz/h, for the isotope's tabulated quadrupole moment Q (Stone, IAEA, INDC(NDS)-0833, 2021). A site's number counts its element's sites in the structure's order.", "Spin–orbit coupling is left out, which can move the gradients at and beside Au. In our tests it moved some heavy elements' by next to nothing, and Bi's in Bi₂Se₃ by over half."], "caution": "Some of these results are doubtful; see the notes after them.", "values": {"sites": {"Ag1": {"Vzz_1e21_V_per_m2": -1.48, "asymmetry": 0.8}, "Ag2": {"Vzz_1e21_V_per_m2": -1.97, "asymmetry": 0.16}, "Ag3": {"Vzz_1e21_V_per_m2": -1.0, "asymmetry": 0.39}, "Ag4": {"Vzz_1e21_V_per_m2": 5.17, "asymmetry": 0.28}, "Au1": {"Vzz_1e21_V_per_m2": 2.64, "asymmetry": 0.04, "Vzz_axis": "along c", "isotope": "197Au", "quadrupole_coupling_size_MHz": 34.9, "highest_NQR_line_MHz": 17.5}, "Au2": {"Vzz_1e21_V_per_m2": -10.3, "asymmetry": 0.6, "Vzz_axis": "along c (towards a neighbouring Ga)", "isotope": "197Au", "quadrupole_coupling_size_MHz": 136, "highest_NQR_line_MHz": 71.8}, "Au3": {"Vzz_1e21_V_per_m2": -3.95, "asymmetry": 1.0, "isotope": "197Au", "quadrupole_coupling_size_MHz": 52.2, "highest_NQR_line_MHz": 30.1}, "Au4": {"Vzz_1e21_V_per_m2": 8.02, "asymmetry": 0.21, "Vzz_axis": "along c", "isotope": "197Au", "quadrupole_coupling_size_MHz": 106, "highest_NQR_line_MHz": 53.4}, "Au5": {"Vzz_1e21_V_per_m2": 5.61, "asymmetry": 0.14, "Vzz_axis": "along b", "isotope": "197Au", "quadrupole_coupling_size_MHz": 74.2, "highest_NQR_line_MHz": 37.2}, "Au6": {"Vzz_1e21_V_per_m2": 8.22, "asymmetry": 0.19, "Vzz_axis": "along c", "isotope": "197Au", "quadrupole_coupling_size_MHz": 109, "highest_NQR_line_MHz": 54.7}, "Au7": {"Vzz_1e21_V_per_m2": 3.62, "asymmetry": 0.31, "Vzz_axis": "along c", "isotope": "197Au", "quadrupole_coupling_size_MHz": 47.9, "highest_NQR_line_MHz": 24.3}, "Au8": {"Vzz_1e21_V_per_m2": 3.3, "asymmetry": 0.45, "Vzz_axis": "along b", "isotope": "197Au", "quadrupole_coupling_size_MHz": 43.6, "highest_NQR_line_MHz": 22.5}, "Ga": {"Vzz_1e21_V_per_m2": -10.8, "asymmetry": 0.0, "isotope": "69Ga", "quadrupole_coupling_size_MHz": 44.5, "highest_NQR_line_MHz": 22.2}}}, "structure": {"cell": {"a": 4.045, "b": 4.054, "c": 14.597}, "sites": [["Ag", "1a", 0, 0, 0], ["Ag", "1b", 0, 0.5, 0.4324], ["Ag", "1c", 0.5, 0, 0.1436], ["Ag", "1d", 0.5, 0.5, 0.5842], ["Au", "1a", 0, 0, 0.2886], ["Au", "1a", 0, 0, 0.5712], ["Au", "1b", 0, 0.5, 0.1428], ["Au", "1b", 0, 0.5, 0.8502], ["Au", "1c", 0.5, 0, 0.4334], ["Au", "1c", 0.5, 0, 0.8505], ["Au", "1d", 0.5, 0.5, 0.287], ["Au", "1d", 0.5, 0.5, 1.0002], ["Ga", "1a", 0, 0, 0.7369]], "relaxed_in": "r²SCAN", "starting_structure": "a calculated one from the Alexandria database"}, "ground_state": {"method": "r²SCAN", "program": "dft", "energy_above_hull_meV_per_atom": 53, "magnetic_order": "none"}, "notes_on_the_results": {"notes": ["At Au1, a coarser mesh of k-points changes the gradient by 23%.", "At Au3, a coarser mesh of k-points changes the gradient by 12%.", "At Au6, a coarser mesh of k-points changes the gradient by 6%.", "At Au7, a coarser mesh of k-points changes the gradient by 13%.", "At Au8, a coarser mesh of k-points changes the gradient by 11%.", "By Löwdin's projections in the DFT code, Au2's d orbitals hold 9.73 electrons, and dxy + dx²−y² − (dxz + dyz)/2 − dz² is +0.08, with z along the axis of Vzz; Au4's d orbitals hold 9.70 electrons, and dxy + dx²−y² − (dxz + dyz)/2 − dz² is −0.01, with z along the axis of Vzz; Au6's d orbitals hold 9.70 electrons, and dxy + dx²−y² − (dxz + dyz)/2 − dz² is −0.01, with z along the axis of Vzz. These counts move charge from anions to cations, so they compare only between sites with like neighbours, and to about 0.03 electron. A positive imbalance makes Vzz more positive, but uneven p orbitals, which aren't counted, often outweigh it.", "The gradient at Au1, Au2, Au3, Au4, Au5, Au6, Au7 and Au8 is less sure than the known error says. Those of linear gold(I) were 11 to 38% too small, and those of square-planar gold(III) up to 1.9 mm/s off, most of all where the measured one is near zero.", "At Ag1, Ag2, Ag3, Ag4 and Ga, a coarser mesh of k-points may change the gradient by up to a quarter, or by 0.04 × 10²¹ V/m² where it is small.", "Where the asymmetry is near 1, Vzz's sign and axis say little."]}, "run_times": {"this_property": ["r²SCAN single point with electric field gradients (13 atoms, 726 k-points): 89 s on 4 vCPUs (AMD EPYC).", "r²SCAN single point with electric field gradients on a coarser k-mesh as a check (13 atoms, 420 k-points): 3.0 min on 4 vCPUs (Intel Xeon).", "r²SCAN single point (13 atoms, 396 k-points): 54 s on 16 vCPUs (Intel Xeon).", "Together these used 32 vCPU-minutes."]}}